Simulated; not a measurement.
{"formula": "CoIrGaAl", "space_group": "F-43m", "property": "relaxed structure and formation energy", "method": {"name": "r²SCAN", "program": "our DFT code", "known_error": "On magnetic metals in our tests, it missed measured formation enthalpies by 0.08 eV per atom and volumes by 2% on average. Its competing phases and elements may have used any of our builds. Put on one zero, their energies agreed within 0.13 meV per atom in nine of ten, but about one magnetic run in fifty ended in another state."}, "notes": ["A learned potential took the relaxation's first steps, and DFT finished it. No distortion of lower symmetry was looked for, except any that an order of spins or orbitals brings, so the crystal may be unstable against one.", "The values with spin–orbit coupling rest on a further run, with no atom moved and the spins started along c. All the others leave it out. In our tests on six compounds, our DFT code and VASP differed by 0.01 eV per atom on average in the coupling's effect on the formation energy.", "The hull is built from a list of measured and predicted phases of these elements, in the same method. Most of those were relaxed by a learned potential and then loosely by DFT, which in a few left the potential's cell as it was.", "In our tests the cohesive energies of 22 transition metals missed by 0.4 eV per atom on average, and a compound carries its elements' errors in proportion.", "The states at the Fermi level are averaged over about 0.1 eV.", "Our list of phases has no other structure of this formula, so none was compared.", "r²SCAN puts the magnetic metals Cr, Fe and Co too low in energy beside many of their compounds, so one that has been made can seem unstable, most of all where that element is among its competing phases. In our tests, the formation energies of CoSb, Co₂P, Zr₂Co, HfCo₂, FeGe, FeSi and Cr₃Si lay about 0.1 to 0.2 eV per atom above measured ones, but those of Pt's alloys with Cr or Fe (CrPt₃, FePt, FePt₃ and Fe₃Pt) lay about as far below.", "r²SCAN can give a metal moments that are too large, or that the real one lacks, and can choose the wrong order."], "structure": {"cell": {"a": 5.897}, "sites": [["Co", "4a", 0, 0, 0], ["Ir", "4b", 0.5, 0.5, 0.5], ["Ga", "4c", 0.25, 0.25, 0.25], ["Al", "4d", 0.75, 0.75, 0.75]], "relaxed_in": "r²SCAN", "before_relaxation": {"source": "a calculated one from the Alexandria database", "space_group": "F-43m", "cell": {"a": 5.931}, "sites": [["Co", "4a", 0, 0, 0], ["Ir", "4b", 0.5, 0.5, 0.5], ["Ga", "4c", 0.25, 0.25, 0.25], ["Al", "4d", 0.75, 0.75, 0.75]]}}, "values": {"formation_energy_eV_per_atom": -0.576, "energy_above_hull_meV_per_atom": 37, "cohesive_energy_eV_per_atom": 5.15, "band_gap_eV": 0.0, "states_at_fermi_level_per_eV_per_atom": 0.23, "unenhanced_sommerfeld_coefficient_mJ_per_K2_per_mol_of_atoms": 0.55, "density_g_per_cm3": 11.27, "volume_Å3_per_atom": 12.82, "magnetic_order": "antiferromagnetic", "kind_of_order_is_decided_in_this_method": true, "net_moment_μB_per_formula_unit": 0.0, "formation_energy_with_spin_orbit_eV_per_atom": -0.564, "band_gap_with_spin_orbit_eV": 0.0, "states_at_fermi_level_with_spin_orbit_per_eV_per_atom": 0.24, "dimensions_of_bonding": 3, "is_polar": false, "nearest_neighbours_Å": {"Co–Al": 2.55, "Co–Ga": 2.55, "Ir–Ga": 2.55}, "neighbours": {"Co": "4 Ga at 2.55 Å, 4 Al at 2.55 Å and 6 Ir at 2.95 Å", "Ir": "4 Ga at 2.55 Å, 4 Al at 2.55 Å and 6 Co at 2.95 Å", "Ga": "4 Ir at 2.55 Å, 4 Co at 2.55 Å and 6 Al at 2.95 Å", "Al": "4 Co at 2.55 Å, 4 Ir at 2.55 Å and 6 Ga at 2.95 Å"}, "lowest_mixture_of_other_formulas": [{"formula": "CoGa", "space_group": "Pm-3m", "share_of_atoms": 0.5, "formation_energy_eV_per_atom": -0.189, "structure_is_from": "the Materials Project"}, {"formula": "IrAl", "space_group": "Pm-3m", "share_of_atoms": 0.5, "formation_energy_eV_per_atom": -1.037, "structure_is_from": "the Materials Project"}], "energy_above_that_mixture_meV_per_atom": 37}, "notes_on_the_results": {"notes": ["The formation energy is relative to ferromagnetic fcc Co (lower in r²SCAN than its usual form), fcc Ir, α-Ga and fcc Al.", "Its electrons could fill whole bands, but these overlap the next by at least 1.95 eV."]}, "run_times": {"relaxation_and_ground_state": ["The learned potential PET-OMat, first guess at the structure, which DFT may not use (4 atoms): 7 s on 4 vCPUs (AMD EPYC).", "Our DFT code, r²SCAN single point, 6 runs: from 5 s (4 atoms, 1,024 k-points, light settings) to 42 s (8 atoms, 512 k-points, spin-polarised, light settings) on 4 vCPUs (Intel Xeon), summing to 1.9 min.", "Our DFT code, r²SCAN single point, 3 runs (spin-polarised): from 13 s (16 atoms, 256 k-points, light settings) to 59 s (16 atoms, 1,024 k-points) on 16 vCPUs (Intel Xeon), summing to 91 s.", "Our DFT code, r²SCAN relaxation (4 atoms, 9×9×9 k-mesh, spin-polarised, 4 steps): 12 s on 4 vCPUs (Intel Xeon).", "Our DFT code, r²SCAN relaxation, 3 runs (spin-polarised): from 19 s (4 atoms, 16×16×16 k-mesh, 5 steps) to 44 s (16 atoms, 200 k-points, 5 steps) on 16 vCPUs (Intel Xeon), summing to 98 s.", "Our DFT code, r²SCAN single point with band energies (8 atoms, 2,048 k-points, bands at 207 k-points, spin-polarised): 43 s on 16 vCPUs (Intel Xeon).", "Our DFT code, r²SCAN single point with density of states (8 atoms, 245 k-points, 1,960-point k-mesh for the density of states, spin-polarised): 10 s on 16 vCPUs (Intel Xeon).", "Our DFT code, r²SCAN+SOC single point with density of states (8 atoms, 245 k-points, 1,960-point k-mesh for the density of states): 25 s on 16 vCPUs (Intel Xeon).", "Together these used 80 vCPU-minutes."]}}